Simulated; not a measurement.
{"series": "XPS shifts: pairs of H in oxygen vacancies in amorphous In–Ga–Zn oxide (In:Ga:Zn = 4:1:1)", "what_changes": "the site", "about": "These values are gathered from the members' own records, and the series may have further members that aren't given here. A pair of members is compared in the methods that have both. The methods disagree on it if two put it in opposite orders, each by more than any stated margin, and it's otherwise too close to tell if one is within that margin. Signs are counted likewise. A percentage is null where the mean size is within the margin. Agreement between methods doesn't show that they're right.", "quantities": [{"quantity": "the change from the perfect film in the mean initial-state shift of the O within 4 Å of the defect at charge 0, in eV", "methods_and_checks": ["Plane-wave PAW DFT in VASP 6.6.1, with the potentials In_d, Ga_d_GW, Zn, O and H, at 450 eV, in a periodic amorphous cell of about 72 metal atoms, made self-consistent at the one k-point (¼, ¼, ¼). Each run begins with a rough one in PBEsol, which in a charged cell gives a BRMIX warning, as it starts from neutral atoms. Every run is a single point at a structure that r²SCAN relaxed in our DFT code, in a cell that a learned potential had quenched. A defect's structure is a minimum from a search about one site. It needn't be the lowest there, nor its charge the stable one. The cell has one defect for about 100 O, and a uniform background cancels any charge. Its O are matched to the perfect film's by the least movement, which also names any vacant site, and a distance from the defect is from the nearest of that site and its H. r²SCAN and LAK are meta-GGAs, and HSE06 is a screened hybrid. A shift is a core electron's binding energy, as XPS sees it, less its element's mean in the perfect cell. An initial-state shift has no hole, and is that of the depth of r²SCAN's 1s level, for the metals too. A shift with the hole comes from the cost in total energy of taking an electron from one atom's O 1s, In 3d, Ga 2p or Zn 2p shell and out of the cell, while the valence electrons relax, without spin, and the atoms and the other core electrons are held. That cost less the 1s level's depth is set against its mean over eight O, or two atoms of that metal, drawn at random from the perfect cell, and the difference is added to the initial-state shift. A defect's cell is aligned with the perfect one on the levels of the half of the atoms that lie furthest from the defect. The atoms described are any hydroxyl's O, the nearest metal to any H on metal and, where electrons are trapped, the nearby metal or pair of metals whose spheres gain most s electrons in r²SCAN. Beside an H, those must also match the metals that hold the electrons in our DFT code. If that leaves no O or no metal, the most changed one is added, which is that within 4 Å whose 1s level the defect moves most, up or down. In, Ga and Zn count as bonded to O within 2.65, 2.35 and 2.5 Å, and to H within 2.45, 2.2 and 2.25, and H to O within 1.3. An initial-state shift can have the wrong sign beside a defect: in our first 450 or so defects, r²SCAN's hole added 0.4 to 1.0 eV at a hydroxyl, and took 0.3 to 1.0 eV from a metal with trapped electrons, 0.2 ± 0.1 from a hydride's metal and 0.1 ± 0.2 from an O beside a vacancy. Beside a charged defect that was alone, with no free carriers, the shifts would be roughly 0.2 eV higher for each positive charge and lower for each negative one, which can be 100% of them, and that isn't added. The few drawn atoms leave the zero of the shifts with a hole unsure by about 0.04 eV, or 8% of a shift of 0.5 eV. In five defects' cells, a cutoff of 600 eV or four k-points moved r²SCAN's shifts by at most 0.01 eV, or 2% of their mean size. Between gases, such shifts were within about 5% of those of PySCF with all electrons, though each metal had only two or three gases. No larger cell was tried, and no second code has repeated a film. Against hydroxyls' measured O 1s shifts in eight crystalline hydroxides and oxyhydroxides, r²SCAN's were 14% (0.16 eV) off on average, mostly too small, which passes our bar of 25%. LAK's and HSE06's were 12% off. In amorphous InGaZnO₄, ZnGa₂O₄ and ZnAl₂O₄, seven separations of O 1s from a metal's line, less the same in that metal's own oxide, were 92% (0.23 eV) off in r²SCAN, which misses that bar, though the sources themselves scatter by 0.1 to 0.3 eV. The shifts of metal–metal bonds in GaSe and InSe had the right sign and were 33% too small, but are too few for a test. No shift at a vacancy or a hydride was checked."], "members": [{"member": "cell 1, site 98", "note": "Its form leaves a lasting rearrangement of the film.", "r²SCAN": -0.07}, {"member": "cell 2, site 171", "r²SCAN": 0.03}, {"member": "cell 3, site 166", "r²SCAN": 0.05}, {"member": "cell 4, site 133", "note": "Its form leaves a lasting rearrangement of the film.", "r²SCAN": -0.11}, {"member": "cell 5, site 103", "r²SCAN": -0.01}, {"member": "cell 6, site 86", "r²SCAN": -0.01}, {"member": "cell 7, site 169", "r²SCAN": 0.02}]}, {"quantity": "the change from the perfect film in the number of the cell's O with an initial-state shift of over +0.8 eV at charge 0", "methods_and_checks": ["Plane-wave PAW DFT in VASP 6.6.1, with the potentials In_d, Ga_d_GW, Zn, O and H, at 450 eV, in a periodic amorphous cell of about 72 metal atoms, made self-consistent at the one k-point (¼, ¼, ¼). Each run begins with a rough one in PBEsol, which in a charged cell gives a BRMIX warning, as it starts from neutral atoms. Every run is a single point at a structure that r²SCAN relaxed in our DFT code, in a cell that a learned potential had quenched. A defect's structure is a minimum from a search about one site. It needn't be the lowest there, nor its charge the stable one. The cell has one defect for about 100 O, and a uniform background cancels any charge. Its O are matched to the perfect film's by the least movement, which also names any vacant site, and a distance from the defect is from the nearest of that site and its H. r²SCAN and LAK are meta-GGAs, and HSE06 is a screened hybrid. A shift is a core electron's binding energy, as XPS sees it, less its element's mean in the perfect cell. An initial-state shift has no hole, and is that of the depth of r²SCAN's 1s level, for the metals too. A shift with the hole comes from the cost in total energy of taking an electron from one atom's O 1s, In 3d, Ga 2p or Zn 2p shell and out of the cell, while the valence electrons relax, without spin, and the atoms and the other core electrons are held. That cost less the 1s level's depth is set against its mean over eight O, or two atoms of that metal, drawn at random from the perfect cell, and the difference is added to the initial-state shift. A defect's cell is aligned with the perfect one on the levels of the half of the atoms that lie furthest from the defect. The atoms described are any hydroxyl's O, the nearest metal to any H on metal and, where electrons are trapped, the nearby metal or pair of metals whose spheres gain most s electrons in r²SCAN. Beside an H, those must also match the metals that hold the electrons in our DFT code. If that leaves no O or no metal, the most changed one is added, which is that within 4 Å whose 1s level the defect moves most, up or down. In, Ga and Zn count as bonded to O within 2.65, 2.35 and 2.5 Å, and to H within 2.45, 2.2 and 2.25, and H to O within 1.3. An initial-state shift can have the wrong sign beside a defect: in our first 450 or so defects, r²SCAN's hole added 0.4 to 1.0 eV at a hydroxyl, and took 0.3 to 1.0 eV from a metal with trapped electrons, 0.2 ± 0.1 from a hydride's metal and 0.1 ± 0.2 from an O beside a vacancy. Beside a charged defect that was alone, with no free carriers, the shifts would be roughly 0.2 eV higher for each positive charge and lower for each negative one, which can be 100% of them, and that isn't added. The few drawn atoms leave the zero of the shifts with a hole unsure by about 0.04 eV, or 8% of a shift of 0.5 eV. In five defects' cells, a cutoff of 600 eV or four k-points moved r²SCAN's shifts by at most 0.01 eV, or 2% of their mean size. Between gases, such shifts were within about 5% of those of PySCF with all electrons, though each metal had only two or three gases. No larger cell was tried, and no second code has repeated a film. Against hydroxyls' measured O 1s shifts in eight crystalline hydroxides and oxyhydroxides, r²SCAN's were 14% (0.16 eV) off on average, mostly too small, which passes our bar of 25%. LAK's and HSE06's were 12% off. In amorphous InGaZnO₄, ZnGa₂O₄ and ZnAl₂O₄, seven separations of O 1s from a metal's line, less the same in that metal's own oxide, were 92% (0.23 eV) off in r²SCAN, which misses that bar, though the sources themselves scatter by 0.1 to 0.3 eV. The shifts of metal–metal bonds in GaSe and InSe had the right sign and were 33% too small, but are too few for a test. No shift at a vacancy or a hydride was checked."], "members": [{"member": "cell 1, site 98", "note": "Its form leaves a lasting rearrangement of the film.", "r²SCAN": 0.0}, {"member": "cell 2, site 171", "r²SCAN": 0.0}, {"member": "cell 3, site 166", "r²SCAN": 0.0}, {"member": "cell 4, site 133", "note": "Its form leaves a lasting rearrangement of the film.", "r²SCAN": 0.0}, {"member": "cell 5, site 103", "r²SCAN": 0.0}, {"member": "cell 6, site 86", "r²SCAN": 0.0}, {"member": "cell 7, site 169", "r²SCAN": 1.0}]}, {"quantity": "the change from the perfect film in the mean initial-state shift of the O other than a hydroxyl's within 4 Å of the defect at charge +2, in eV", "methods_and_checks": ["Plane-wave PAW DFT in VASP 6.6.1, with the potentials In_d, Ga_d_GW, Zn, O and H, at 450 eV, in a periodic amorphous cell of about 72 metal atoms, made self-consistent at the one k-point (¼, ¼, ¼). Each run begins with a rough one in PBEsol, which in a charged cell gives a BRMIX warning, as it starts from neutral atoms. Every run is a single point at a structure that r²SCAN relaxed in our DFT code, in a cell that a learned potential had quenched. A defect's structure is a minimum from a search about one site. It needn't be the lowest there, nor its charge the stable one. The cell has one defect for about 100 O, and a uniform background cancels any charge. Its O are matched to the perfect film's by the least movement, which also names any vacant site, and a distance from the defect is from the nearest of that site and its H. r²SCAN and LAK are meta-GGAs, and HSE06 is a screened hybrid. A shift is a core electron's binding energy, as XPS sees it, less its element's mean in the perfect cell. An initial-state shift has no hole, and is that of the depth of r²SCAN's 1s level, for the metals too. A shift with the hole comes from the cost in total energy of taking an electron from one atom's O 1s, In 3d, Ga 2p or Zn 2p shell and out of the cell, while the valence electrons relax, without spin, and the atoms and the other core electrons are held. That cost less the 1s level's depth is set against its mean over eight O, or two atoms of that metal, drawn at random from the perfect cell, and the difference is added to the initial-state shift. A defect's cell is aligned with the perfect one on the levels of the half of the atoms that lie furthest from the defect. The atoms described are any hydroxyl's O, the nearest metal to any H on metal and, where electrons are trapped, the nearby metal or pair of metals whose spheres gain most s electrons in r²SCAN. Beside an H, those must also match the metals that hold the electrons in our DFT code. If that leaves no O or no metal, the most changed one is added, which is that within 4 Å whose 1s level the defect moves most, up or down. In, Ga and Zn count as bonded to O within 2.65, 2.35 and 2.5 Å, and to H within 2.45, 2.2 and 2.25, and H to O within 1.3. An initial-state shift can have the wrong sign beside a defect: in our first 450 or so defects, r²SCAN's hole added 0.4 to 1.0 eV at a hydroxyl, and took 0.3 to 1.0 eV from a metal with trapped electrons, 0.2 ± 0.1 from a hydride's metal and 0.1 ± 0.2 from an O beside a vacancy. Beside a charged defect that was alone, with no free carriers, the shifts would be roughly 0.2 eV higher for each positive charge and lower for each negative one, which can be 100% of them, and that isn't added. The few drawn atoms leave the zero of the shifts with a hole unsure by about 0.04 eV, or 8% of a shift of 0.5 eV. In five defects' cells, a cutoff of 600 eV or four k-points moved r²SCAN's shifts by at most 0.01 eV, or 2% of their mean size. Between gases, such shifts were within about 5% of those of PySCF with all electrons, though each metal had only two or three gases. No larger cell was tried, and no second code has repeated a film. Against hydroxyls' measured O 1s shifts in eight crystalline hydroxides and oxyhydroxides, r²SCAN's were 14% (0.16 eV) off on average, mostly too small, which passes our bar of 25%. LAK's and HSE06's were 12% off. In amorphous InGaZnO₄, ZnGa₂O₄ and ZnAl₂O₄, seven separations of O 1s from a metal's line, less the same in that metal's own oxide, were 92% (0.23 eV) off in r²SCAN, which misses that bar, though the sources themselves scatter by 0.1 to 0.3 eV. The shifts of metal–metal bonds in GaSe and InSe had the right sign and were 33% too small, but are too few for a test. No shift at a vacancy or a hydride was checked."], "members": [{"member": "cell 1, site 98", "note": "Its form leaves a lasting rearrangement of the film.", "r²SCAN": 0.09}, {"member": "cell 2, site 171", "r²SCAN": 0.24}, {"member": "cell 3, site 166", "r²SCAN": 0.11}, {"member": "cell 4, site 133", "r²SCAN": 0.19}, {"member": "cell 5, site 103", "note": "Its form relaxes to another structure in HSE06.", "r²SCAN": 0.21}, {"member": "cell 6, site 86", "r²SCAN": 0.23}, {"member": "cell 7, site 169", "r²SCAN": 0.23}]}, {"quantity": "the change from the perfect film in the number of the cell's O other than a hydroxyl's with an initial-state shift of over +0.8 eV at charge +2", "methods_and_checks": ["Plane-wave PAW DFT in VASP 6.6.1, with the potentials In_d, Ga_d_GW, Zn, O and H, at 450 eV, in a periodic amorphous cell of about 72 metal atoms, made self-consistent at the one k-point (¼, ¼, ¼). Each run begins with a rough one in PBEsol, which in a charged cell gives a BRMIX warning, as it starts from neutral atoms. Every run is a single point at a structure that r²SCAN relaxed in our DFT code, in a cell that a learned potential had quenched. A defect's structure is a minimum from a search about one site. It needn't be the lowest there, nor its charge the stable one. The cell has one defect for about 100 O, and a uniform background cancels any charge. Its O are matched to the perfect film's by the least movement, which also names any vacant site, and a distance from the defect is from the nearest of that site and its H. r²SCAN and LAK are meta-GGAs, and HSE06 is a screened hybrid. A shift is a core electron's binding energy, as XPS sees it, less its element's mean in the perfect cell. An initial-state shift has no hole, and is that of the depth of r²SCAN's 1s level, for the metals too. A shift with the hole comes from the cost in total energy of taking an electron from one atom's O 1s, In 3d, Ga 2p or Zn 2p shell and out of the cell, while the valence electrons relax, without spin, and the atoms and the other core electrons are held. That cost less the 1s level's depth is set against its mean over eight O, or two atoms of that metal, drawn at random from the perfect cell, and the difference is added to the initial-state shift. A defect's cell is aligned with the perfect one on the levels of the half of the atoms that lie furthest from the defect. The atoms described are any hydroxyl's O, the nearest metal to any H on metal and, where electrons are trapped, the nearby metal or pair of metals whose spheres gain most s electrons in r²SCAN. Beside an H, those must also match the metals that hold the electrons in our DFT code. If that leaves no O or no metal, the most changed one is added, which is that within 4 Å whose 1s level the defect moves most, up or down. In, Ga and Zn count as bonded to O within 2.65, 2.35 and 2.5 Å, and to H within 2.45, 2.2 and 2.25, and H to O within 1.3. An initial-state shift can have the wrong sign beside a defect: in our first 450 or so defects, r²SCAN's hole added 0.4 to 1.0 eV at a hydroxyl, and took 0.3 to 1.0 eV from a metal with trapped electrons, 0.2 ± 0.1 from a hydride's metal and 0.1 ± 0.2 from an O beside a vacancy. Beside a charged defect that was alone, with no free carriers, the shifts would be roughly 0.2 eV higher for each positive charge and lower for each negative one, which can be 100% of them, and that isn't added. The few drawn atoms leave the zero of the shifts with a hole unsure by about 0.04 eV, or 8% of a shift of 0.5 eV. In five defects' cells, a cutoff of 600 eV or four k-points moved r²SCAN's shifts by at most 0.01 eV, or 2% of their mean size. Between gases, such shifts were within about 5% of those of PySCF with all electrons, though each metal had only two or three gases. No larger cell was tried, and no second code has repeated a film. Against hydroxyls' measured O 1s shifts in eight crystalline hydroxides and oxyhydroxides, r²SCAN's were 14% (0.16 eV) off on average, mostly too small, which passes our bar of 25%. LAK's and HSE06's were 12% off. In amorphous InGaZnO₄, ZnGa₂O₄ and ZnAl₂O₄, seven separations of O 1s from a metal's line, less the same in that metal's own oxide, were 92% (0.23 eV) off in r²SCAN, which misses that bar, though the sources themselves scatter by 0.1 to 0.3 eV. The shifts of metal–metal bonds in GaSe and InSe had the right sign and were 33% too small, but are too few for a test. No shift at a vacancy or a hydride was checked."], "members": [{"member": "cell 1, site 98", "note": "Its form leaves a lasting rearrangement of the film.", "r²SCAN": 0.0}, {"member": "cell 2, site 171", "r²SCAN": 0.0}, {"member": "cell 3, site 166", "r²SCAN": 0.0}, {"member": "cell 4, site 133", "r²SCAN": 1.0}, {"member": "cell 5, site 103", "note": "Its form relaxes to another structure in HSE06.", "r²SCAN": 2.0}, {"member": "cell 6, site 86", "r²SCAN": 0.0}, {"member": "cell 7, site 169", "r²SCAN": 1.0}]}, {"quantity": "the In 3d shift of the nearest metal to an H on metal at charge 0, with the hole, in eV", "methods_and_checks": ["Plane-wave PAW DFT in VASP 6.6.1, with the potentials In_d, Ga_d_GW, Zn, O and H, at 450 eV, in a periodic amorphous cell of about 72 metal atoms, made self-consistent at the one k-point (¼, ¼, ¼). Each run begins with a rough one in PBEsol, which in a charged cell gives a BRMIX warning, as it starts from neutral atoms. Every run is a single point at a structure that r²SCAN relaxed in our DFT code, in a cell that a learned potential had quenched. A defect's structure is a minimum from a search about one site. It needn't be the lowest there, nor its charge the stable one. The cell has one defect for about 100 O, and a uniform background cancels any charge. Its O are matched to the perfect film's by the least movement, which also names any vacant site, and a distance from the defect is from the nearest of that site and its H. r²SCAN and LAK are meta-GGAs, and HSE06 is a screened hybrid. A shift is a core electron's binding energy, as XPS sees it, less its element's mean in the perfect cell. An initial-state shift has no hole, and is that of the depth of r²SCAN's 1s level, for the metals too. A shift with the hole comes from the cost in total energy of taking an electron from one atom's O 1s, In 3d, Ga 2p or Zn 2p shell and out of the cell, while the valence electrons relax, without spin, and the atoms and the other core electrons are held. That cost less the 1s level's depth is set against its mean over eight O, or two atoms of that metal, drawn at random from the perfect cell, and the difference is added to the initial-state shift. A defect's cell is aligned with the perfect one on the levels of the half of the atoms that lie furthest from the defect. The atoms described are any hydroxyl's O, the nearest metal to any H on metal and, where electrons are trapped, the nearby metal or pair of metals whose spheres gain most s electrons in r²SCAN. Beside an H, those must also match the metals that hold the electrons in our DFT code. If that leaves no O or no metal, the most changed one is added, which is that within 4 Å whose 1s level the defect moves most, up or down. In, Ga and Zn count as bonded to O within 2.65, 2.35 and 2.5 Å, and to H within 2.45, 2.2 and 2.25, and H to O within 1.3. An initial-state shift can have the wrong sign beside a defect: in our first 450 or so defects, r²SCAN's hole added 0.4 to 1.0 eV at a hydroxyl, and took 0.3 to 1.0 eV from a metal with trapped electrons, 0.2 ± 0.1 from a hydride's metal and 0.1 ± 0.2 from an O beside a vacancy. Beside a charged defect that was alone, with no free carriers, the shifts would be roughly 0.2 eV higher for each positive charge and lower for each negative one, which can be 100% of them, and that isn't added. The few drawn atoms leave the zero of the shifts with a hole unsure by about 0.04 eV, or 8% of a shift of 0.5 eV. In five defects' cells, a cutoff of 600 eV or four k-points moved r²SCAN's shifts by at most 0.01 eV, or 2% of their mean size. Between gases, such shifts were within about 5% of those of PySCF with all electrons, though each metal had only two or three gases. No larger cell was tried, and no second code has repeated a film. Against hydroxyls' measured O 1s shifts in eight crystalline hydroxides and oxyhydroxides, r²SCAN's were 14% (0.16 eV) off on average, mostly too small, which passes our bar of 25%. LAK's and HSE06's were 12% off. In amorphous InGaZnO₄, ZnGa₂O₄ and ZnAl₂O₄, seven separations of O 1s from a metal's line, less the same in that metal's own oxide, were 92% (0.23 eV) off in r²SCAN, which misses that bar, though the sources themselves scatter by 0.1 to 0.3 eV. The shifts of metal–metal bonds in GaSe and InSe had the right sign and were 33% too small, but are too few for a test. No shift at a vacancy or a hydride was checked."], "members": [{"member": "cell 1, site 98, In 12 (4 O and 1 H)", "note": "Its form leaves a lasting rearrangement of the film.", "r²SCAN": 0.32, "LAK": 0.35, "HSE06": 0.34}, {"member": "cell 1, site 98, In 29 (4 O and 1 H)", "note": "Its form leaves a lasting rearrangement of the film.", "r²SCAN": 0.07, "LAK": 0.09, "HSE06": 0.08}, {"member": "cell 2, site 171, In 19 (5 O and 1 H)", "r²SCAN": 0.2, "LAK": 0.23, "HSE06": 0.2}, {"member": "cell 4, site 133, In 33 (5 O and 1 H)", "note": "Its form leaves a lasting rearrangement of the film.", "r²SCAN": -0.54, "LAK": -0.55, "HSE06": -0.58}, {"member": "cell 4, site 133, In 9 (4 O and 2 H)", "note": "Its form leaves a lasting rearrangement of the film.", "r²SCAN": -0.03, "LAK": -0.03, "HSE06": -0.07}, {"member": "cell 5, site 103, In 1 (4 O and 1 H)", "r²SCAN": -0.11, "LAK": -0.14, "HSE06": -0.1}, {"member": "cell 5, site 103, In 22 (5 O and 1 H)", "r²SCAN": -0.13, "LAK": -0.12, "HSE06": -0.13}, {"member": "cell 6, site 86, In 46 (4 O and 1 H)", "r²SCAN": 0.18, "LAK": 0.15, "HSE06": 0.18}, {"member": "cell 7, site 169, In 1 (5 O and 1 H)", "r²SCAN": -0.12, "LAK": -0.15, "HSE06": -0.15}, {"member": "cell 7, site 169, In 45 (5 O and 1 H)", "r²SCAN": 0.19, "LAK": 0.18, "HSE06": 0.19}], "agreement": {"margin": 0.05, "all methods": {"on_each_member's_sign": {"agree": 9, "disagree": 0, "too_close_to_tell": 1}, "on_each_pair's_order": {"agree": 38, "disagree": 0, "too_close_to_tell": 7}}, "LAK against r²SCAN": {"on_each_member's_sign": {"agree": 9, "disagree": 0, "too_close_to_tell": 1}, "on_each_pair's_order": {"agree": 39, "disagree": 0, "too_close_to_tell": 6}, "mean_difference": -0.002, "mean_absolute_difference_as_percent_of_the_mean_size": 10.6, "mean_absolute_difference_in_changes_between_members_as_percent_of_their_mean_size": 10.2}, "HSE06 against r²SCAN": {"on_each_member's_sign": {"agree": 9, "disagree": 0, "too_close_to_tell": 1}, "on_each_pair's_order": {"agree": 38, "disagree": 0, "too_close_to_tell": 7}, "mean_difference": -0.007, "mean_absolute_difference_as_percent_of_the_mean_size": 7.9, "mean_absolute_difference_in_changes_between_members_as_percent_of_their_mean_size": 8.7}}}, {"quantity": "the In 3d shift of the nearest metal to an H on metal at charge +2, with the hole, in eV", "methods_and_checks": ["Plane-wave PAW DFT in VASP 6.6.1, with the potentials In_d, Ga_d_GW, Zn, O and H, at 450 eV, in a periodic amorphous cell of about 72 metal atoms, made self-consistent at the one k-point (¼, ¼, ¼). Each run begins with a rough one in PBEsol, which in a charged cell gives a BRMIX warning, as it starts from neutral atoms. Every run is a single point at a structure that r²SCAN relaxed in our DFT code, in a cell that a learned potential had quenched. A defect's structure is a minimum from a search about one site. It needn't be the lowest there, nor its charge the stable one. The cell has one defect for about 100 O, and a uniform background cancels any charge. Its O are matched to the perfect film's by the least movement, which also names any vacant site, and a distance from the defect is from the nearest of that site and its H. r²SCAN and LAK are meta-GGAs, and HSE06 is a screened hybrid. A shift is a core electron's binding energy, as XPS sees it, less its element's mean in the perfect cell. An initial-state shift has no hole, and is that of the depth of r²SCAN's 1s level, for the metals too. A shift with the hole comes from the cost in total energy of taking an electron from one atom's O 1s, In 3d, Ga 2p or Zn 2p shell and out of the cell, while the valence electrons relax, without spin, and the atoms and the other core electrons are held. That cost less the 1s level's depth is set against its mean over eight O, or two atoms of that metal, drawn at random from the perfect cell, and the difference is added to the initial-state shift. A defect's cell is aligned with the perfect one on the levels of the half of the atoms that lie furthest from the defect. The atoms described are any hydroxyl's O, the nearest metal to any H on metal and, where electrons are trapped, the nearby metal or pair of metals whose spheres gain most s electrons in r²SCAN. Beside an H, those must also match the metals that hold the electrons in our DFT code. If that leaves no O or no metal, the most changed one is added, which is that within 4 Å whose 1s level the defect moves most, up or down. In, Ga and Zn count as bonded to O within 2.65, 2.35 and 2.5 Å, and to H within 2.45, 2.2 and 2.25, and H to O within 1.3. An initial-state shift can have the wrong sign beside a defect: in our first 450 or so defects, r²SCAN's hole added 0.4 to 1.0 eV at a hydroxyl, and took 0.3 to 1.0 eV from a metal with trapped electrons, 0.2 ± 0.1 from a hydride's metal and 0.1 ± 0.2 from an O beside a vacancy. Beside a charged defect that was alone, with no free carriers, the shifts would be roughly 0.2 eV higher for each positive charge and lower for each negative one, which can be 100% of them, and that isn't added. The few drawn atoms leave the zero of the shifts with a hole unsure by about 0.04 eV, or 8% of a shift of 0.5 eV. In five defects' cells, a cutoff of 600 eV or four k-points moved r²SCAN's shifts by at most 0.01 eV, or 2% of their mean size. Between gases, such shifts were within about 5% of those of PySCF with all electrons, though each metal had only two or three gases. No larger cell was tried, and no second code has repeated a film. Against hydroxyls' measured O 1s shifts in eight crystalline hydroxides and oxyhydroxides, r²SCAN's were 14% (0.16 eV) off on average, mostly too small, which passes our bar of 25%. LAK's and HSE06's were 12% off. In amorphous InGaZnO₄, ZnGa₂O₄ and ZnAl₂O₄, seven separations of O 1s from a metal's line, less the same in that metal's own oxide, were 92% (0.23 eV) off in r²SCAN, which misses that bar, though the sources themselves scatter by 0.1 to 0.3 eV. The shifts of metal–metal bonds in GaSe and InSe had the right sign and were 33% too small, but are too few for a test. No shift at a vacancy or a hydride was checked."], "members": [{"member": "cell 1, site 98, In 7 (4 O and 1 H)", "note": "Its form leaves a lasting rearrangement of the film.", "r²SCAN": 0.45, "LAK": 0.47, "HSE06": 0.48}, {"member": "cell 2, site 171, In 47 (5 O and 1 H)", "r²SCAN": -0.02, "LAK": -0.02, "HSE06": -0.03}, {"member": "cell 3, site 166, In 20 (4 O and 1 H)", "r²SCAN": 0.06, "LAK": 0.05, "HSE06": 0.07}, {"member": "cell 5, site 103, In 22 (5 O and 1 H)", "note": "Its form relaxes to another structure in HSE06.", "r²SCAN": 0.23, "LAK": 0.24, "HSE06": 0.26}, {"member": "cell 6, site 86, In 46 (4 O and 1 H)", "r²SCAN": 0.39, "LAK": 0.37, "HSE06": 0.4}, {"member": "cell 7, site 169, In 1 (5 O and 1 H)", "r²SCAN": 0.19, "LAK": 0.15, "HSE06": 0.19}], "agreement": {"margin": 0.05, "all methods": {"on_each_member's_sign": {"agree": 4, "disagree": 0, "too_close_to_tell": 2}, "on_each_pair's_order": {"agree": 14, "disagree": 0, "too_close_to_tell": 1}}, "LAK against r²SCAN": {"on_each_member's_sign": {"agree": 4, "disagree": 0, "too_close_to_tell": 2}, "on_each_pair's_order": {"agree": 14, "disagree": 0, "too_close_to_tell": 1}, "mean_difference": -0.00667, "mean_absolute_difference_as_percent_of_the_mean_size": 7.5, "mean_absolute_difference_in_changes_between_members_as_percent_of_their_mean_size": 11.8}, "HSE06 against r²SCAN": {"on_each_member's_sign": {"agree": 5, "disagree": 0, "too_close_to_tell": 1}, "on_each_pair's_order": {"agree": 14, "disagree": 0, "too_close_to_tell": 1}, "mean_difference": 0.0117, "mean_absolute_difference_as_percent_of_the_mean_size": 6.7, "mean_absolute_difference_in_changes_between_members_as_percent_of_their_mean_size": 8.6}}}, {"quantity": "the O 1s shift of the most changed O within 4 Å at charge 0, with the hole, in eV", "methods_and_checks": ["Plane-wave PAW DFT in VASP 6.6.1, with the potentials In_d, Ga_d_GW, Zn, O and H, at 450 eV, in a periodic amorphous cell of about 72 metal atoms, made self-consistent at the one k-point (¼, ¼, ¼). Each run begins with a rough one in PBEsol, which in a charged cell gives a BRMIX warning, as it starts from neutral atoms. Every run is a single point at a structure that r²SCAN relaxed in our DFT code, in a cell that a learned potential had quenched. A defect's structure is a minimum from a search about one site. It needn't be the lowest there, nor its charge the stable one. The cell has one defect for about 100 O, and a uniform background cancels any charge. Its O are matched to the perfect film's by the least movement, which also names any vacant site, and a distance from the defect is from the nearest of that site and its H. r²SCAN and LAK are meta-GGAs, and HSE06 is a screened hybrid. A shift is a core electron's binding energy, as XPS sees it, less its element's mean in the perfect cell. An initial-state shift has no hole, and is that of the depth of r²SCAN's 1s level, for the metals too. A shift with the hole comes from the cost in total energy of taking an electron from one atom's O 1s, In 3d, Ga 2p or Zn 2p shell and out of the cell, while the valence electrons relax, without spin, and the atoms and the other core electrons are held. That cost less the 1s level's depth is set against its mean over eight O, or two atoms of that metal, drawn at random from the perfect cell, and the difference is added to the initial-state shift. A defect's cell is aligned with the perfect one on the levels of the half of the atoms that lie furthest from the defect. The atoms described are any hydroxyl's O, the nearest metal to any H on metal and, where electrons are trapped, the nearby metal or pair of metals whose spheres gain most s electrons in r²SCAN. Beside an H, those must also match the metals that hold the electrons in our DFT code. If that leaves no O or no metal, the most changed one is added, which is that within 4 Å whose 1s level the defect moves most, up or down. In, Ga and Zn count as bonded to O within 2.65, 2.35 and 2.5 Å, and to H within 2.45, 2.2 and 2.25, and H to O within 1.3. An initial-state shift can have the wrong sign beside a defect: in our first 450 or so defects, r²SCAN's hole added 0.4 to 1.0 eV at a hydroxyl, and took 0.3 to 1.0 eV from a metal with trapped electrons, 0.2 ± 0.1 from a hydride's metal and 0.1 ± 0.2 from an O beside a vacancy. Beside a charged defect that was alone, with no free carriers, the shifts would be roughly 0.2 eV higher for each positive charge and lower for each negative one, which can be 100% of them, and that isn't added. The few drawn atoms leave the zero of the shifts with a hole unsure by about 0.04 eV, or 8% of a shift of 0.5 eV. In five defects' cells, a cutoff of 600 eV or four k-points moved r²SCAN's shifts by at most 0.01 eV, or 2% of their mean size. Between gases, such shifts were within about 5% of those of PySCF with all electrons, though each metal had only two or three gases. No larger cell was tried, and no second code has repeated a film. Against hydroxyls' measured O 1s shifts in eight crystalline hydroxides and oxyhydroxides, r²SCAN's were 14% (0.16 eV) off on average, mostly too small, which passes our bar of 25%. LAK's and HSE06's were 12% off. In amorphous InGaZnO₄, ZnGa₂O₄ and ZnAl₂O₄, seven separations of O 1s from a metal's line, less the same in that metal's own oxide, were 92% (0.23 eV) off in r²SCAN, which misses that bar, though the sources themselves scatter by 0.1 to 0.3 eV. The shifts of metal–metal bonds in GaSe and InSe had the right sign and were 33% too small, but are too few for a test. No shift at a vacancy or a hydride was checked."], "members": [{"member": "cell 1, site 98, O 123 (In4)", "note": "Its form leaves a lasting rearrangement of the film.", "r²SCAN": -0.02, "LAK": -0.03, "HSE06": -0.02}, {"member": "cell 2, site 171, O 158 (InGa2)", "r²SCAN": 0.21, "LAK": 0.21, "HSE06": 0.21}, {"member": "cell 3, site 166, O 102 (In2GaZn)", "r²SCAN": 0.76, "LAK": 0.76, "HSE06": 0.78}, {"member": "cell 4, site 133, O 78 (InGaZn)", "note": "Its form leaves a lasting rearrangement of the film.", "r²SCAN": -0.2, "LAK": -0.18, "HSE06": -0.21}, {"member": "cell 5, site 103, O 111 (In3Zn)", "r²SCAN": 0.29, "LAK": 0.27, "HSE06": 0.28}, {"member": "cell 6, site 86, O 73 (In3Zn)", "r²SCAN": 0.07, "LAK": 0.08, "HSE06": 0.05}, {"member": "cell 7, site 169, O 151 (In2Zn)", "r²SCAN": -0.08, "LAK": -0.06, "HSE06": -0.09}], "agreement": {"margin": 0.05, "all methods": {"on_each_member's_sign": {"agree": 5, "disagree": 0, "too_close_to_tell": 2}, "on_each_pair's_order": {"agree": 20, "disagree": 0, "too_close_to_tell": 1}}, "LAK against r²SCAN": {"on_each_member's_sign": {"agree": 6, "disagree": 0, "too_close_to_tell": 1}, "on_each_pair's_order": {"agree": 20, "disagree": 0, "too_close_to_tell": 1}, "mean_difference": 0.00286, "mean_absolute_difference_as_percent_of_the_mean_size": 4.9, "mean_absolute_difference_in_changes_between_members_as_percent_of_their_mean_size": 4.9}, "HSE06 against r²SCAN": {"on_each_member's_sign": {"agree": 5, "disagree": 0, "too_close_to_tell": 2}, "on_each_pair's_order": {"agree": 21, "disagree": 0}, "mean_difference": -0.00429, "mean_absolute_difference_as_percent_of_the_mean_size": 4.3, "mean_absolute_difference_in_changes_between_members_as_percent_of_their_mean_size": 3.9}}}, {"quantity": "the O 1s shift of a hydroxyl's O at charge +2, with the hole, in eV", "methods_and_checks": ["Plane-wave PAW DFT in VASP 6.6.1, with the potentials In_d, Ga_d_GW, Zn, O and H, at 450 eV, in a periodic amorphous cell of about 72 metal atoms, made self-consistent at the one k-point (¼, ¼, ¼). Each run begins with a rough one in PBEsol, which in a charged cell gives a BRMIX warning, as it starts from neutral atoms. Every run is a single point at a structure that r²SCAN relaxed in our DFT code, in a cell that a learned potential had quenched. A defect's structure is a minimum from a search about one site. It needn't be the lowest there, nor its charge the stable one. The cell has one defect for about 100 O, and a uniform background cancels any charge. Its O are matched to the perfect film's by the least movement, which also names any vacant site, and a distance from the defect is from the nearest of that site and its H. r²SCAN and LAK are meta-GGAs, and HSE06 is a screened hybrid. A shift is a core electron's binding energy, as XPS sees it, less its element's mean in the perfect cell. An initial-state shift has no hole, and is that of the depth of r²SCAN's 1s level, for the metals too. A shift with the hole comes from the cost in total energy of taking an electron from one atom's O 1s, In 3d, Ga 2p or Zn 2p shell and out of the cell, while the valence electrons relax, without spin, and the atoms and the other core electrons are held. That cost less the 1s level's depth is set against its mean over eight O, or two atoms of that metal, drawn at random from the perfect cell, and the difference is added to the initial-state shift. A defect's cell is aligned with the perfect one on the levels of the half of the atoms that lie furthest from the defect. The atoms described are any hydroxyl's O, the nearest metal to any H on metal and, where electrons are trapped, the nearby metal or pair of metals whose spheres gain most s electrons in r²SCAN. Beside an H, those must also match the metals that hold the electrons in our DFT code. If that leaves no O or no metal, the most changed one is added, which is that within 4 Å whose 1s level the defect moves most, up or down. In, Ga and Zn count as bonded to O within 2.65, 2.35 and 2.5 Å, and to H within 2.45, 2.2 and 2.25, and H to O within 1.3. An initial-state shift can have the wrong sign beside a defect: in our first 450 or so defects, r²SCAN's hole added 0.4 to 1.0 eV at a hydroxyl, and took 0.3 to 1.0 eV from a metal with trapped electrons, 0.2 ± 0.1 from a hydride's metal and 0.1 ± 0.2 from an O beside a vacancy. Beside a charged defect that was alone, with no free carriers, the shifts would be roughly 0.2 eV higher for each positive charge and lower for each negative one, which can be 100% of them, and that isn't added. The few drawn atoms leave the zero of the shifts with a hole unsure by about 0.04 eV, or 8% of a shift of 0.5 eV. In five defects' cells, a cutoff of 600 eV or four k-points moved r²SCAN's shifts by at most 0.01 eV, or 2% of their mean size. Between gases, such shifts were within about 5% of those of PySCF with all electrons, though each metal had only two or three gases. No larger cell was tried, and no second code has repeated a film. Against hydroxyls' measured O 1s shifts in eight crystalline hydroxides and oxyhydroxides, r²SCAN's were 14% (0.16 eV) off on average, mostly too small, which passes our bar of 25%. LAK's and HSE06's were 12% off. In amorphous InGaZnO₄, ZnGa₂O₄ and ZnAl₂O₄, seven separations of O 1s from a metal's line, less the same in that metal's own oxide, were 92% (0.23 eV) off in r²SCAN, which misses that bar, though the sources themselves scatter by 0.1 to 0.3 eV. The shifts of metal–metal bonds in GaSe and InSe had the right sign and were 33% too small, but are too few for a test. No shift at a vacancy or a hydride was checked."], "members": [{"member": "cell 1, site 98, O 129 (In3)", "note": "Its form leaves a lasting rearrangement of the film.", "r²SCAN": 1.79, "LAK": 1.96, "HSE06": 1.8}, {"member": "cell 2, site 171, O 129 (In2)", "r²SCAN": 1.24, "LAK": 1.4, "HSE06": 1.24}, {"member": "cell 3, site 166, O 86 (InGa)", "r²SCAN": 1.37, "LAK": 1.48, "HSE06": 1.39}, {"member": "cell 4, site 133, O 152 (In2Zn)", "r²SCAN": 1.28, "LAK": 1.38, "HSE06": 1.29}, {"member": "cell 5, site 103, O 160 (In2Ga)", "note": "Its form relaxes to another structure in HSE06.", "r²SCAN": 2.02, "LAK": 2.18, "HSE06": 2.05}, {"member": "cell 6, site 86, O 151 (InZn2)", "r²SCAN": 1.96, "LAK": 2.11, "HSE06": 1.99}, {"member": "cell 7, site 169, O 131 (In3)", "r²SCAN": 1.75, "LAK": 1.89, "HSE06": 1.79}], "agreement": {"margin": 0.05, "all methods": {"on_each_member's_sign": {"agree": 7, "disagree": 0}, "on_each_pair's_order": {"agree": 19, "disagree": 0, "too_close_to_tell": 2}}, "LAK against r²SCAN": {"on_each_member's_sign": {"agree": 7, "disagree": 0}, "on_each_pair's_order": {"agree": 19, "disagree": 0, "too_close_to_tell": 2}, "mean_difference": 0.141, "mean_absolute_difference_as_percent_of_the_mean_size": 8.7, "mean_absolute_difference_in_changes_between_members_as_percent_of_their_mean_size": 8.0}, "HSE06 against r²SCAN": {"on_each_member's_sign": {"agree": 7, "disagree": 0}, "on_each_pair's_order": {"agree": 19, "disagree": 0, "too_close_to_tell": 2}, "mean_difference": 0.02, "mean_absolute_difference_as_percent_of_the_mean_size": 1.2, "mean_absolute_difference_in_changes_between_members_as_percent_of_their_mean_size": 4.4}}}, {"quantity": "the Ga 2p shift of the nearest metal to an H on metal at charge 0, with the hole, in eV", "methods_and_checks": ["Plane-wave PAW DFT in VASP 6.6.1, with the potentials In_d, Ga_d_GW, Zn, O and H, at 450 eV, in a periodic amorphous cell of about 72 metal atoms, made self-consistent at the one k-point (¼, ¼, ¼). Each run begins with a rough one in PBEsol, which in a charged cell gives a BRMIX warning, as it starts from neutral atoms. Every run is a single point at a structure that r²SCAN relaxed in our DFT code, in a cell that a learned potential had quenched. A defect's structure is a minimum from a search about one site. It needn't be the lowest there, nor its charge the stable one. The cell has one defect for about 100 O, and a uniform background cancels any charge. Its O are matched to the perfect film's by the least movement, which also names any vacant site, and a distance from the defect is from the nearest of that site and its H. r²SCAN and LAK are meta-GGAs, and HSE06 is a screened hybrid. A shift is a core electron's binding energy, as XPS sees it, less its element's mean in the perfect cell. An initial-state shift has no hole, and is that of the depth of r²SCAN's 1s level, for the metals too. A shift with the hole comes from the cost in total energy of taking an electron from one atom's O 1s, In 3d, Ga 2p or Zn 2p shell and out of the cell, while the valence electrons relax, without spin, and the atoms and the other core electrons are held. That cost less the 1s level's depth is set against its mean over eight O, or two atoms of that metal, drawn at random from the perfect cell, and the difference is added to the initial-state shift. A defect's cell is aligned with the perfect one on the levels of the half of the atoms that lie furthest from the defect. The atoms described are any hydroxyl's O, the nearest metal to any H on metal and, where electrons are trapped, the nearby metal or pair of metals whose spheres gain most s electrons in r²SCAN. Beside an H, those must also match the metals that hold the electrons in our DFT code. If that leaves no O or no metal, the most changed one is added, which is that within 4 Å whose 1s level the defect moves most, up or down. In, Ga and Zn count as bonded to O within 2.65, 2.35 and 2.5 Å, and to H within 2.45, 2.2 and 2.25, and H to O within 1.3. An initial-state shift can have the wrong sign beside a defect: in our first 450 or so defects, r²SCAN's hole added 0.4 to 1.0 eV at a hydroxyl, and took 0.3 to 1.0 eV from a metal with trapped electrons, 0.2 ± 0.1 from a hydride's metal and 0.1 ± 0.2 from an O beside a vacancy. Beside a charged defect that was alone, with no free carriers, the shifts would be roughly 0.2 eV higher for each positive charge and lower for each negative one, which can be 100% of them, and that isn't added. The few drawn atoms leave the zero of the shifts with a hole unsure by about 0.04 eV, or 8% of a shift of 0.5 eV. In five defects' cells, a cutoff of 600 eV or four k-points moved r²SCAN's shifts by at most 0.01 eV, or 2% of their mean size. Between gases, such shifts were within about 5% of those of PySCF with all electrons, though each metal had only two or three gases. No larger cell was tried, and no second code has repeated a film. Against hydroxyls' measured O 1s shifts in eight crystalline hydroxides and oxyhydroxides, r²SCAN's were 14% (0.16 eV) off on average, mostly too small, which passes our bar of 25%. LAK's and HSE06's were 12% off. In amorphous InGaZnO₄, ZnGa₂O₄ and ZnAl₂O₄, seven separations of O 1s from a metal's line, less the same in that metal's own oxide, were 92% (0.23 eV) off in r²SCAN, which misses that bar, though the sources themselves scatter by 0.1 to 0.3 eV. The shifts of metal–metal bonds in GaSe and InSe had the right sign and were 33% too small, but are too few for a test. No shift at a vacancy or a hydride was checked."], "members": [{"member": "cell 2, site 171, Ga 52 (4 O and 1 H)", "r²SCAN": -0.32, "LAK": -0.29, "HSE06": -0.33}, {"member": "cell 3, site 166, Ga 54 (4 O and 1 H)", "r²SCAN": -0.15, "LAK": -0.17, "HSE06": -0.14}], "agreement": {"margin": 0.05, "all methods": {"on_each_member's_sign": {"agree": 2, "disagree": 0}, "on_each_pair's_order": {"agree": 1, "disagree": 0}}, "LAK against r²SCAN": {"on_each_member's_sign": {"agree": 2, "disagree": 0}, "on_each_pair's_order": {"agree": 1, "disagree": 0}, "mean_difference": 0.005, "mean_absolute_difference_as_percent_of_the_mean_size": 10.6, "mean_absolute_difference_in_changes_between_members_as_percent_of_their_mean_size": 29.4}, "HSE06 against r²SCAN": {"on_each_member's_sign": {"agree": 2, "disagree": 0}, "on_each_pair's_order": {"agree": 1, "disagree": 0}, "mean_difference": 0.0, "mean_absolute_difference_as_percent_of_the_mean_size": 4.3, "mean_absolute_difference_in_changes_between_members_as_percent_of_their_mean_size": 11.8}}}, {"quantity": "the Zn 2p shift of the nearest metal to an H on metal at charge 0, with the hole, in eV", "methods_and_checks": ["Plane-wave PAW DFT in VASP 6.6.1, with the potentials In_d, Ga_d_GW, Zn, O and H, at 450 eV, in a periodic amorphous cell of about 72 metal atoms, made self-consistent at the one k-point (¼, ¼, ¼). Each run begins with a rough one in PBEsol, which in a charged cell gives a BRMIX warning, as it starts from neutral atoms. Every run is a single point at a structure that r²SCAN relaxed in our DFT code, in a cell that a learned potential had quenched. A defect's structure is a minimum from a search about one site. It needn't be the lowest there, nor its charge the stable one. The cell has one defect for about 100 O, and a uniform background cancels any charge. Its O are matched to the perfect film's by the least movement, which also names any vacant site, and a distance from the defect is from the nearest of that site and its H. r²SCAN and LAK are meta-GGAs, and HSE06 is a screened hybrid. A shift is a core electron's binding energy, as XPS sees it, less its element's mean in the perfect cell. An initial-state shift has no hole, and is that of the depth of r²SCAN's 1s level, for the metals too. A shift with the hole comes from the cost in total energy of taking an electron from one atom's O 1s, In 3d, Ga 2p or Zn 2p shell and out of the cell, while the valence electrons relax, without spin, and the atoms and the other core electrons are held. That cost less the 1s level's depth is set against its mean over eight O, or two atoms of that metal, drawn at random from the perfect cell, and the difference is added to the initial-state shift. A defect's cell is aligned with the perfect one on the levels of the half of the atoms that lie furthest from the defect. The atoms described are any hydroxyl's O, the nearest metal to any H on metal and, where electrons are trapped, the nearby metal or pair of metals whose spheres gain most s electrons in r²SCAN. Beside an H, those must also match the metals that hold the electrons in our DFT code. If that leaves no O or no metal, the most changed one is added, which is that within 4 Å whose 1s level the defect moves most, up or down. In, Ga and Zn count as bonded to O within 2.65, 2.35 and 2.5 Å, and to H within 2.45, 2.2 and 2.25, and H to O within 1.3. An initial-state shift can have the wrong sign beside a defect: in our first 450 or so defects, r²SCAN's hole added 0.4 to 1.0 eV at a hydroxyl, and took 0.3 to 1.0 eV from a metal with trapped electrons, 0.2 ± 0.1 from a hydride's metal and 0.1 ± 0.2 from an O beside a vacancy. Beside a charged defect that was alone, with no free carriers, the shifts would be roughly 0.2 eV higher for each positive charge and lower for each negative one, which can be 100% of them, and that isn't added. The few drawn atoms leave the zero of the shifts with a hole unsure by about 0.04 eV, or 8% of a shift of 0.5 eV. In five defects' cells, a cutoff of 600 eV or four k-points moved r²SCAN's shifts by at most 0.01 eV, or 2% of their mean size. Between gases, such shifts were within about 5% of those of PySCF with all electrons, though each metal had only two or three gases. No larger cell was tried, and no second code has repeated a film. Against hydroxyls' measured O 1s shifts in eight crystalline hydroxides and oxyhydroxides, r²SCAN's were 14% (0.16 eV) off on average, mostly too small, which passes our bar of 25%. LAK's and HSE06's were 12% off. In amorphous InGaZnO₄, ZnGa₂O₄ and ZnAl₂O₄, seven separations of O 1s from a metal's line, less the same in that metal's own oxide, were 92% (0.23 eV) off in r²SCAN, which misses that bar, though the sources themselves scatter by 0.1 to 0.3 eV. The shifts of metal–metal bonds in GaSe and InSe had the right sign and were 33% too small, but are too few for a test. No shift at a vacancy or a hydride was checked."], "members": [{"member": "cell 3, site 166, Zn 69 (3 O and 1 H)", "r²SCAN": 0.37, "LAK": 0.37, "HSE06": 0.4}, {"member": "cell 6, site 86, Zn 62 (3 O and 1 H)", "r²SCAN": -0.35, "LAK": -0.46, "HSE06": -0.37}], "agreement": {"margin": 0.05, "all methods": {"on_each_member's_sign": {"agree": 2, "disagree": 0}, "on_each_pair's_order": {"agree": 1, "disagree": 0}}, "LAK against r²SCAN": {"on_each_member's_sign": {"agree": 2, "disagree": 0}, "on_each_pair's_order": {"agree": 1, "disagree": 0}, "mean_difference": -0.055, "mean_absolute_difference_as_percent_of_the_mean_size": 15.3, "mean_absolute_difference_in_changes_between_members_as_percent_of_their_mean_size": 15.3}, "HSE06 against r²SCAN": {"on_each_member's_sign": {"agree": 2, "disagree": 0}, "on_each_pair's_order": {"agree": 1, "disagree": 0}, "mean_difference": 0.005, "mean_absolute_difference_as_percent_of_the_mean_size": 6.9, "mean_absolute_difference_in_changes_between_members_as_percent_of_their_mean_size": 6.9}}}]}